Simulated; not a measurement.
{"formula": "Y5Co2O12", "space_group": "P1", "property": "a calculation that gave no result", "of": {"calculation": "piezoelectricity"}, "method": {"name": "piezoelectricity, for the crystal as relaxed in r²SCAN+U (U = 2.3 eV on Co)", "program": "dft"}, "notes": ["Perturbation theory here doesn't take r²SCAN+U with spin. So this calculation moves atoms for the vibrations and the Born charges, and takes the electronic permittivity from HSE06, or failing that from PBEsol. It also repeats the whole in PBEsol, for comparison.", "The remaining notes are on the crystal's structure and ground state.", "In our tests on oxides, the gap in r²SCAN with a U missed measured ones by 0.5 eV on average, and was about as often too wide as too narrow.", "r²SCAN+U can choose the wrong magnetic order, or give one to a crystal that really has none.", "With a U, an order of the d orbitals can distort a crystal far more than it really does."], "structure": {"cell": {"a": 5.716, "b": 6.695, "c": 7.147, "alpha": 105.46, "beta": 90.1, "gamma": 115.22}, "sites": [["Y", "1a", 0, 0, 0], ["Y", "1a", 0.0016, 0.9947, 0.4781], ["Y", "1a", 0.3071, 0.6119, 0.1426], ["Y", "1a", 0.6125, 0.2241, 0.2872], ["Y", "1a", 0.617, 0.227, 0.809], ["Co", "1a", 0.0725, 0.611, 0.6441], ["Co", "1a", 0.5601, 0.6114, 0.6429], ["O", "1a", 0.2084, 0.9223, 0.7202], ["O", "1a", 0.2103, 0.9157, 0.2185], ["O", "1a", 0.3107, 0.6131, 0.8162], ["O", "1a", 0.3143, 0.6094, 0.4739], ["O", "1a", 0.404, 0.3051, 0.065], ["O", "1a", 0.4091, 0.2916, 0.566], ["O", "1a", 0.7107, 0.918, 0.2212], ["O", "1a", 0.7282, 0.9311, 0.7217], ["O", "1a", 0.8115, 0.6118, 0.8172], ["O", "1a", 0.8155, 0.611, 0.4668], ["O", "1a", 0.8972, 0.3001, 0.5657], ["O", "1a", 0.9067, 0.308, 0.0683]], "relaxed_in": "r²SCAN+U (U = 2.3 eV on Co)", "starting_structure": "a guess, made by putting other elements into another crystal's structure, and relaxing or resizing it with learned potentials"}, "ground_state": {"method": "r²SCAN+U", "program": "dft", "energy_above_hull_meV_per_atom": 17, "magnetic_order": "antiferromagnetic"}, "notes_on_the_results": {"notes": ["The electrons did not reach self-consistency.", "The remaining notes are on the crystal's structure and ground state.", "The crystal's structure is within 0.1 Å of space group C2.", "The crystal's relaxation began in space group C2/m with 19 atoms in the primitive cell, and didn't keep that symmetry."]}, "run_times": {"this_calculation": ["r²SCAN+U finite-difference Γ-point phonons with their ground state (38 atoms, 96 k-points, spin-polarised): 7.0 h on 16 vCPUs (Intel Xeon).", "r²SCAN+U single point with Berry-phase polarisation, 123 runs (38 atoms, spin-polarised): from 1.9 min to 10 min (both of those: 120 k-points) on 16 vCPUs, summing to 7.5 h.", "HSE06 single point (38 atoms, 24 k-points, spin-polarised): 3.4 h on 16 vCPUs (Intel Xeon).", "HSE06 DFPT permittivity and Born charges with their ground state (38 atoms, 24 k-points, further k-points of its own for the field's response, spin-polarised): 36 min on 32 vCPUs (AMD EPYC).", "r²SCAN+U single point with Berry-phase polarisation, with its SCF unconverged, 2 runs (38 atoms, 210 k-points, spin-polarised): 36 to 81 min each on 32 vCPUs (Intel Xeon).", "Together these used 368 vCPU-hours."]}}